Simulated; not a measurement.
{"material": "GaN with La on 16.7% of the cation sites, as a (0001) film at -3% biaxial strain", "series": ["GaN with 8 X on cation sites, in a cell of 48 formula units, as a film at -3% strain: the element X changes", "Wurtzites with 8 La on cation sites, in a cell of 48 formula units, as a film at -3% strain: the host changes", "GaN with n La on cation sites, in a cell of 48 formula units, as a film at -3% strain: the number n changes", "GaN with 8 La on cation sites, in a cell of 48 formula units, as a film: the strain changes"], "method": "Plane-wave PAW DFT in our DFT code, with static nuclei, in a neutral periodic cell of 48 formula units, Ga40La8N48. Structures were searched with the learned potential PET-MAD, which also proposed the steps, and relaxed on r²SCAN+rVV10's forces at the k-point (¼, ¼, ¼). Values in r²SCAN, PBEsol and LDA are each relaxed again in that functional, on its own lattice, and HSE06's are single points on the r²SCAN+rVV10 structures. Energies, gaps and charges are taken on four k-points that include Γ, after a search for lower electronic states, which also tries spin in the main method, and in the others if the gap is narrow. A gap is between the last filled and the first empty level there, a defect's included. The smooth cutoff is centred at 570 eV, or 510 eV in HSE06. The film is a bulk cell with no surfaces, whose plane is held at this strain from the same composition's stress-free wurtzite phase (positive is tensile). Its height is free. The cations are in one fixed quasi-random arrangement. Coordinations are Hoppe's effective ones, with their weighted bond lengths. The layered structure is the wurtzite's own cell, relaxed with each column's mean buckling held at zero, so it needn't be a minimum. Two cells' levels are lined up by the mean electrostatic potential at their N atoms. There is no vibrational, surface or interface energy.", "known_errors": ["The checks against measurements give mean differences, for r²SCAN+rVV10 unless another method is named. Our marks were set beforehand. A value's is in brackets, and changes between compositions or stresses have to be within 50% of their size, with 80% going the right way.", "The lattice constant a, against AlScN and GaScN films: 0.8% off on 13 values (mark 1%); the changes are 31% off; 9 of 9 go the right way. This met our marks.", "The ratio c/a, against AlScN, AlBN, GaScN and ZnMgO films: 0.9% off on 20 values (mark 1.5%); the changes are 33% off; 12 of 12 go the right way. This met our marks.", "The HSE06 gap, against AlScN, AlBN, AlYN and ZnMgO films: 12% off on 13 values (mark 10%); the changes are 39% off; 7 of 8 go the right way. This missed our marks.", "The dopant's share past which rock salt is lower than wurtzite, against where it first appears in films: 33% off on 4 values (mark 25%). This missed our marks. It's 49% against 35 to 40% in AlScN, 37% against 58% in ZnMgO, and 19% against 30% in AlCrN.", "Other dopants weren't checked, nor the effects of vacancies or strain.", "VASP's r²SCAN+rVV10 differs by 1% on 7 energies (of 339 meV per formula unit on average).", "In undoped crystals, on 33 energies (of 350 meV per formula unit on average), the differences from the RPA are 3% for r²SCAN+rVV10, 5% for r²SCAN, 9% for PBEsol, 6% for LDA and 4% for HSE06.", "A doped cell's stress-free phases are searched twice, the second time harder. So a lower form may remain.", "Another quasi-random arrangement of the dopants changed 36 energies between phases by 5% on average, and 27 meV per formula unit at most."], "energy_over_the_wurtzite_phase_meV_per_formula_unit": {"layered hexagonal (held flat)": {"r²SCAN+rVV10": 434.1, "r²SCAN": 409.3, "PBEsol": 412.3, "LDA": 438.4, "HSE06": 408.9, "methods_agree_on_the_sign": "yes"}}, "lowest_of_these": {"r²SCAN+rVV10": "wurtzite", "r²SCAN": "wurtzite", "PBEsol": "wurtzite", "LDA": "wurtzite", "HSE06": "wurtzite"}, "changes": {"from": "GaN with La on 16.7% of the cation sites, as a (0001) film at 0% biaxial strain", "the layered hexagonal (held flat) phase's energy over the wurtzite phase's, in meV per formula unit": {"r²SCAN+rVV10": -14.5, "r²SCAN": -24.9, "PBEsol": -10.9, "LDA": -8.1, "HSE06": -35.4, "methods_agree_on_the_sign": "yes"}, "the wurtzite phase's gap, in eV": {"r²SCAN+rVV10": -0.02, "r²SCAN": -0.01, "PBEsol": -0.04, "LDA": -0.04, "HSE06": -0.01, "methods_agree_on_the_sign": "too close to tell"}, "the wurtzite phase's last filled and first empty levels, in eV": {"HSE06": [0.13, 0.12]}}, "phases": {"wurtzite": {"search": "PET-MAD relaxed 17 starts, of which 17 kept this phase, and r²SCAN+rVV10 refined 1.", "r²SCAN+rVV10": {"a_A": 3.214, "c_A": 5.45, "c_over_a": 1.696, "mean_u": 0.3705, "least_and_most_buckling_of_a_column_A": [0.25, 0.87], "volume_per_cation_site_A3": 24.37, "by_element": {"Ga": {"coordination": 4.0, "bond_A": 1.941, "bader_charge_e": 1.64}, "La": {"coordination": 4.0, "bond_A": 2.321, "bader_charge_e": 1.83}, "N": {"coordination": 3.5, "bond_A": 1.954, "bader_charge_e": -1.67}}, "mean_stress_in_the_plane_GPa": -10.2}, "r²SCAN": {"a_A": 3.222, "c_A": 5.461}, "PBEsol": {"a_A": 3.217, "c_A": 5.451}, "LDA": {"a_A": 3.187, "c_A": 5.405}, "gap_eV": {"r²SCAN+rVV10": 1.64, "r²SCAN": 1.65, "PBEsol": 1.2, "LDA": 1.34, "HSE06": 2.52}}, "layered hexagonal (held flat)": {"r²SCAN+rVV10": {"a_A": 3.214, "c_A": 6.233, "c_over_a": 1.94, "mean_u": 0.5, "least_and_most_buckling_of_a_column_A": [0.0, 0.0], "volume_per_cation_site_A3": 27.87, "by_element": {"Ga": {"coordination": 3.3, "bond_A": 1.897, "bader_charge_e": 1.59}, "La": {"coordination": 4.0, "bond_A": 2.393, "bader_charge_e": 1.9}, "N": {"coordination": 2.8, "bond_A": 1.904, "bader_charge_e": -1.64}}, "mean_stress_in_the_plane_GPa": -1.8}, "r²SCAN": {"a_A": 3.222, "c_A": 6.324}, "PBEsol": {"a_A": 3.217, "c_A": 6.251}, "LDA": {"a_A": 3.187, "c_A": 6.156}, "gap_eV": {"r²SCAN+rVV10": 1.19, "r²SCAN": 1.23, "PBEsol": 0.86, "LDA": 0.92, "HSE06": 1.94}, "last_filled_and_first_empty_levels'_shifts_from_the_wurtzite_phase_eV": {"HSE06": [0.09, -0.5]}}}, "r²SCAN+rVV10_structure_of_the_wurtzite_phase": {"cell_A": [[9.641, 0.0, 0.0], [0.0, 11.132, 0.0], [0.0, 0.0, 10.899]], "fractional_positions": {"Ga": "0.0015 0.0002 0.9950; 0.1596 0.2467 0.9948; 0.9938 0.1620 0.2400; 0.1604 0.4076 0.2405; 0.9923 0.9991 0.4959; 0.1494 0.2511 0.4898; 0.9952 0.1667 0.7465; 0.1652 0.4068 0.7540; 0.0072 0.5038 0.9927; 0.1584 0.7543 0.0047; 0.0032 0.6763 0.2430; 0.1586 0.9289 0.2423; 0.9965 0.5023 0.5097; 0.1495 0.7591 0.4989; 0.9951 0.6688 0.7487; 0.1503 0.9216 0.7551; 0.3271 0.9990 0.9952; 0.4968 0.2507 0.0068; 0.3265 0.1776 0.2406; 0.5125 0.4004 0.2398; 0.5097 0.2455 0.4859; 0.3250 0.1585 0.7508; 0.3266 0.4891 0.0176; 0.4972 0.7504 0.9962; 0.4982 0.9311 0.2530; 0.5081 0.7533 0.5177; 0.5020 0.9212 0.7521; 0.8296 0.2546 0.9854; 0.6718 0.1607 0.2568; 0.6756 0.9932 0.4946; 0.8333 0.2467 0.5102; 0.6665 0.1565 0.7360; 0.8451 0.4207 0.7495; 0.6675 0.5043 0.0017; 0.8450 0.7502 0.9895; 0.8465 0.9194 0.2555; 0.6769 0.4995 0.5171; 0.8361 0.7469 0.5114; 0.6767 0.6742 0.7529; 0.8407 0.9154 0.7420", "La": "0.3328 0.0089 0.5017; 0.5204 0.3886 0.7653; 0.3295 0.6718 0.2458; 0.3328 0.4814 0.4846; 0.3216 0.6744 0.7593; 0.6696 0.0032 0.0084; 0.8456 0.4106 0.2637; 0.6703 0.6869 0.2616", "N": "0.9965 0.0048 0.1767; 0.1538 0.2460 0.1752; 0.9899 0.1620 0.4283; 0.1202 0.4053 0.4149; 0.9966 0.0076 0.6779; 0.1610 0.2442 0.6793; 0.9955 0.1650 0.9280; 0.1659 0.4107 0.9359; 0.0298 0.5202 0.1685; 0.1468 0.7731 0.1776; 0.9933 0.6621 0.4305; 0.1403 0.9136 0.4183; 0.0110 0.5023 0.6911; 0.1312 0.7698 0.6746; 0.0068 0.6653 0.9275; 0.1631 0.9169 0.9370; 0.3297 0.0099 0.1876; 0.5071 0.2336 0.1841; 0.3275 0.2077 0.4156; 0.5468 0.4036 0.4205; 0.3236 0.9916 0.7129; 0.4907 0.2044 0.6576; 0.3313 0.1689 0.9359; 0.4958 0.4185 0.9712; 0.3363 0.4650 0.1980; 0.4999 0.7876 0.1635; 0.3296 0.6908 0.4749; 0.5228 0.9031 0.4285; 0.3262 0.4798 0.6942; 0.5233 0.7630 0.6912; 0.3263 0.6585 0.9840; 0.4770 0.9068 0.9253; 0.6751 0.9969 0.2201; 0.8262 0.2254 0.1639; 0.6758 0.1605 0.4375; 0.8363 0.4132 0.4767; 0.6727 0.9939 0.6828; 0.8299 0.2511 0.6899; 0.6562 0.1958 0.9112; 0.8371 0.4227 0.9355; 0.6555 0.4993 0.1746; 0.8575 0.7673 0.1669; 0.6683 0.6627 0.4720; 0.8366 0.9070 0.4381; 0.6901 0.5136 0.6935; 0.8376 0.7520 0.6886; 0.6690 0.6705 0.9373; 0.8565 0.9080 0.9180"}}, "run_times": ["one phase's search with PET-MAD, and its r²SCAN+rVV10 relaxations in our DFT code (96 atoms): 172 s on 4 vCPUs (AMD EPYC).", "one phase's search with PET-MAD, and its r²SCAN+rVV10 relaxations in our DFT code (96 atoms): 126 s on 8 vCPUs (AMD EPYC).", "one phase's r²SCAN+rVV10 relaxations in our DFT code as a clamped film, with starts and steps from PET-MAD (96 atoms): 217 s on 8 vCPUs (AMD EPYC).", "one route's r²SCAN+rVV10 relaxations and elastic bands in our DFT code, with starts and steps from PET-MAD (96 atoms): 4,310 s on 8 vCPUs (AMD EPYC).", "r²SCAN+rVV10 single points in our DFT code, with a search for lower electronic states and Bader charges (96 atoms): 577 s on 8 vCPUs (Intel Xeon).", "the phases, bands and saddle relaxed again in r²SCAN, in our DFT code, with steps from PET-MAD (96 atoms): 3,730 s on 8 vCPUs (Intel Xeon).", "r²SCAN single points in our DFT code, with a search for lower electronic states (96 atoms): 132 s on 8 vCPUs (AMD EPYC).", "the phases, bands and saddle relaxed again in PBEsol, in our DFT code, with steps from PET-MAD (96 atoms): 2,868 s on 8 vCPUs (Intel Xeon).", "PBEsol single points in our DFT code, with a search for lower electronic states (96 atoms): 321 s on 8 vCPUs (Intel Xeon).", "the phases, bands and saddle relaxed again in LDA, in our DFT code, with steps from PET-MAD (96 atoms): 3,401 s on 8 vCPUs (Intel Xeon).", "LDA single points in our DFT code, with a search for lower electronic states (96 atoms): 93 s on 8 vCPUs (AMD EPYC).", "HSE06 single points in our DFT code, with a search for lower electronic states (96 atoms): 4,606 s on 16 vCPUs (AMD EPYC 9755)."]}